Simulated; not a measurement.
{"formula": "KBaFeO3", "space_group": "Cmce", "property": "band gap and magnetic moments under pressure", "method": {"name": "r²SCAN+U (U = 2.5 eV on Fe), from cells of slightly less and more volume with the shape and atoms relaxed, at 0 K", "program": "dft", "known_error": "In our tests of r²SCAN on nine mostly stiff crystals without moments, the gap's dE/d ln V was on average 1.0 eV from the measured one and its dE/dP 7 meV per GPa, though a soft crystal's error per GPa can be many times that, and those tests say nothing of a magnet's slopes."}, "notes": ["The remaining notes are on the crystal's structure and ground state.", "In our tests on oxides, the gap in r²SCAN with a U missed measured ones by 0.5 eV on average, and was about as often too wide as too narrow.", "r²SCAN+U can choose the wrong magnetic order, or give one to a crystal that really has none."], "caution": "Some of these results are doubtful; see the notes after them.", "structure": {"cell": {"a": 5.813, "b": 11.56, "c": 12.803}, "sites": [["K", "8f", 0, 0.0479, 0.1416], ["Ba", "8f", 0, 0.1434, 0.5808], ["Fe", "8f", 0, 0.2304, 0.3365], ["O", "8e", 0.25, 0.2685, 0.25], ["O", "8f", 0, 0.0753, 0.3764], ["O", "8f", 0, 0.1703, 0.9511]], "relaxed_in": "r²SCAN+U (U = 2.5 eV on Fe)", "starting_structure": "a measured one from the Crystallography Open Database"}, "values": {"gap_slope_with_pressure_meV_per_GPa": -11.8, "gap_slope_with_log_volume_eV": 0.69, "least_direct_gap_slope_with_log_volume_eV": 0.7, "log_moment_slope_with_log_volume": 0.05, "hydrostatic_bulk_modulus_GPa": 58.8}, "ground_state": {"method": "r²SCAN+U", "program": "dft", "energy_above_hull_meV_per_atom": 0, "band_gap_eV": 3.34, "magnetic_order": "antiferromagnetic"}, "notes_on_the_results": {"notes": ["With 2% less and more volume (steps of 0.02 in ln V), and the shape and atoms relaxed, in the same magnetic order, the pressure changes by +1.22 and −1.14 GPa, which is a bulk modulus of 58.8 GPa. Each 1% of volume changes a by 0.33%, b by 0.36% and c by 0.31%.", "The r²SCAN+U gap changes by −15 meV when squeezed and by +13 meV when stretched, so dE/d ln V is 0.69 eV and dE/dP is −11.8 meV per GPa.", "The gap stays direct, so the least direct gap has nearly the same slope.", "The integral of the spin density's size, which is 0.78 μB per atom, changes by −0.11% when squeezed and by +0.11% when stretched, so d ln m/d ln V is 0.05.", "A slope of under 1 eV in the volume is within the method's error, so even its sign is unsure."]}, "run_times": {"this_property": ["r²SCAN+U relaxation in a fixed cell, 6 runs (48 atoms, 60 k-points, spin-polarised): from 64 s (3 steps) to 2.0 min (5 steps) on 16 vCPUs (AMD EPYC), summing to 9.0 min.", "r²SCAN+U single point with band energies, 3 runs (48 atoms, 60 k-points, bands at 24 k-points, spin-polarised): 55 to 64 s each on 16 vCPUs (AMD EPYC), summing to 3.0 min.", "Together these used 3.2 vCPU-hours."]}}